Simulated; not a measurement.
{"formula": "ScTaV2O6", "space_group": "R3", "property": "Bader charges", "method": {"name": "r²SCAN+U (U = 1 eV on V), with Bader's analysis of the density", "program": "our DFT code", "known_error": "In our tests on over 100 crystals, our DFT code's and VASP's mean charges of an element differed by 0.01 e in the median, and by about 0.3 e at most, in perchlorates, where our DFT code's match a calculation with all the electrons."}, "notes": ["A Bader charge is not an oxidation state: in a salt it's usually smaller, and in an alloy it also counts how the atoms share the space.", "Our own script averages the atoms' charges, and gives any maximum of the density on a bond between two like atoms of a non-metal or metalloid to those atoms.", "The values leave out spin–orbit coupling.", "The remaining notes are on the crystal's structure and ground state.", "In our tests on oxides, the gap in r²SCAN with a U missed measured ones by 0.5 eV on average, and was about as often too wide as too narrow.", "r²SCAN+U can choose the wrong magnetic order, or give one to a crystal that really has none."], "caution": "The crystal's structure or ground state is in some doubt; see the notes after the results.", "values": {"mean_charges_e": {"Sc": 2.07, "Ta": 2.94, "V": 1.58, "O": -1.36}, "mean_basin_volumes_Å3": {"Sc": 8.5, "Ta": 9.2, "V": 9.7, "O": 12.6}}, "structure": {"cell": {"a": 5.225, "c": 14.32}, "sites": [["Sc", "3a", 0, 0, 0], ["Ta", "3a", 0, 0, 0.4961], ["V", "3a", 0, 0, 0.2979], ["V", "3a", 0, 0, 0.7978], ["O", "9b", 0.0304, 0.6892, 0.5613], ["O", "9b", 0.0417, 0.3651, 0.0658]], "relaxed_in": "r²SCAN+U (U = 1 eV on V)", "starting_structure": "a calculated one from the Alexandria database"}, "ground_state": {"method": "r²SCAN+U", "program": "our DFT code", "energy_above_hull_meV_per_atom": 6, "magnetic_order": "ferrimagnetic"}, "notes_on_the_results": {"notes": ["The remaining notes are on the crystal's structure and ground state.", "The lowest calculated mixture of competing phases rests on the fitted energy of V, with which that metal's compounds are usually off by 0.1 eV for each of its atoms, and seldom by over 0.3. Alloys and other metal-rich compounds of V are left out in r²SCAN+U, and one of them might lower the mixture.", "Its opposed V moments are equal, as in an antiferromagnet, and it counts as ferrimagnetic only because no symmetry relates their sites."]}, "run_times": {"this_property": ["Our DFT code, r²SCAN+U single point with Bader charges (10 atoms, 7×7×7 k-mesh, spin-polarised): 55 s on 4 vCPUs (AMD EPYC)."]}}